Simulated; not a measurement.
{"formula": "Ca2MnPd3Sb4", "space_group": "P-4m2", "property": "Bader charges", "method": {"name": "r²SCAN, with Bader's analysis of the density", "program": "our DFT code", "known_error": "In our tests on over 100 crystals, our DFT code's and VASP's mean charges of an element differed by 0.01 e in the median, and by about 0.3 e at most, in perchlorates, where our DFT code's match a calculation with all the electrons."}, "notes": ["Sites are numbered by element in the order of the structure's list, and are given only where an element's atoms differ by 0.05 e or more.", "A Bader charge is not an oxidation state: in a salt it's usually smaller, and in an alloy it also counts how the atoms share the space.", "Our own script averages the atoms' charges, and gives any maximum of the density on a bond between two like atoms of a non-metal or metalloid to those atoms.", "Electrons between the atoms, as in an electride, count as an atom's unless the density has a maximum there.", "The values leave out spin–orbit coupling.", "The remaining notes are on the crystal's structure and ground state.", "r²SCAN can give a metal moments that are too large, or that the real one lacks, and can choose the wrong order."], "values": {"mean_charges_e": {"Ca": 1.46, "Mn": 0.67, "Pd": -0.75, "Sb": -0.34}, "charges_of_unlike_sites_e": {"Pd1": -0.66, "Pd2": -0.79, "Sb1": 0.06, "Sb2": 0.06, "Sb3": -0.73}, "mean_basin_volumes_Å3": {"Ca": 15.2, "Mn": 15.2, "Pd": 23.4, "Sb": 27.9}}, "structure": {"cell": {"a": 4.445, "c": 11.522}, "sites": [["Ca", "2g", 0, 0.5, 0.2436], ["Mn", "1a", 0, 0, 0], ["Pd", "1b", 0.5, 0.5, 0], ["Pd", "2g", 0, 0.5, 0.6356], ["Sb", "1c", 0.5, 0.5, 0.5], ["Sb", "1d", 0, 0, 0.5], ["Sb", "2g", 0, 0.5, 0.8629]], "relaxed_in": "r²SCAN", "starting_structure": "a calculated one from the Alexandria database"}, "ground_state": {"method": "r²SCAN", "program": "our DFT code", "energy_above_hull_meV_per_atom": 48, "magnetic_order": "ferromagnetic"}, "run_times": {"this_property": ["Our DFT code, r²SCAN single point with Bader charges (10 atoms, 512 k-points, spin-polarised): 51 s on 16 vCPUs (AMD EPYC)."]}}